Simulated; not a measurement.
{"formula": "CoO2", "space_group": "C2/m", "property": "relaxed structure and formation energy", "method": {"name": "r²SCAN+U+rVV10 (U = 2.3 eV on Co)", "program": "dft", "known_error": "On oxides and halides with a U in our tests, it missed measured formation enthalpies by 0.03 eV per atom and volumes by 2% on average. Its competing phases and elements may have used any of our builds. Put on one zero, their energies agreed within 0.13 meV per atom in nine of ten, but about one magnetic run in fifty ended in another state."}, "notes": ["The hull is built from a list of measured and predicted phases of these elements, in the same method. Most of those were relaxed by a learned potential and then loosely by DFT, which in a few left the potential's cell as it was.", "The energies of the metals with a U, and of O₂, F₂ and Cl₂, each have a shift that is fitted to measured formation enthalpies.", "The formation energy is relative to Co's fitted energy and O₂'s fitted energy.", "Its gap is called direct or indirect in the zone of the magnetic cell, which is twice as large as the crystal's primitive cell and folds its bands.", "In our tests on oxides, the gap in r²SCAN with a U missed measured ones by 0.5 eV on average, and was about as often too wide as too narrow.", "r²SCAN+U+rVV10 can choose the wrong magnetic order, or give one to a crystal that really has none."], "caution": "Some of these results are doubtful; see the notes after them.", "values": {"formation_energy_eV_per_atom": -0.806, "energy_above_hull_meV_per_atom": 200, "band_gap_eV": 1.35, "gap_is_direct": false, "least_direct_gap_eV": 1.84, "density_g_per_cm3": 5.07, "volume_Å3_per_atom": 9.92, "magnetic_order": "antiferromagnetic", "kind_of_order_is_decided_in_this_method": true, "net_moment_μB_per_formula_unit": 0.0, "dimensions_of_bonding": 2, "is_polar": false, "nearest_neighbours_Å": {"Co–O": 1.86}, "neighbours": {"Co": "6 O (4 at 1.86 and 2 at 1.88 Å) [CoO₆ octahedron, angles 82 to 98°]", "O": "3 Co (2 at 1.86 and 1 at 1.88 Å)"}, "shortest_distances_of_other_pairs_Å": {"Co–Co": 2.78}, "lowest_mixture_of_other_formulas": [{"formula": "Co3O4", "space_group": "Fd-3m", "share_of_atoms": 0.778, "formation_energy_eV_per_atom": -1.294, "structure_is_from": "the Materials Project"}, {"formula": "O2", "share_of_atoms": 0.222}], "energy_above_that_mixture_meV_per_atom": 200}, "measured": ["Measured on CoO2 (Cm): volume 10.12 Å³/atom (diffraction)."], "structure": {"cell": {"a": 4.895, "b": 2.783, "c": 5.425, "beta": 126.36}, "sites": [["Co", "2a", 0, 0, 0], ["O", "4i", 0.4726, 0, 0.2129]], "relaxed_in": "r²SCAN+U+rVV10 (U = 2.3 eV on Co)", "before_relaxation": {"source": "a calculated one from the Materials Project", "space_group": "C2/m", "cell": {"a": 4.933, "b": 2.737, "c": 5.209, "beta": 109.11}, "sites": [["Co", "2a", 0, 0, 0], ["O", "4i", 0.3974, 0, 0.1906]]}}, "notes_on_the_results": {"notes": ["DFT reaches this structure both by itself and after a learned potential has taken the relaxation's first steps. No distortion of lower symmetry was looked for, except any that an order of spins or orbitals brings, so the crystal may be unstable against one.", "The crystal's relaxation moved far from the starting structure.", "The crystal's structure is within 0.1 Å of space group R-3m.", "Through its 6 O, Co shares edges with 6 Co.", "The strongest bonds, judged by their lengths, form layers, and the shortest contact between those is O–O at 2.96 Å.", "Another structure of this formula, one from our own calculations in space group Pnnm, lies 85 meV per atom below the crystal. That structure has a formation energy of −0.891 eV per atom and 8.3 Å³ per atom, and is listed with 6 atoms in its primitive cell. On its own mesh of k-points, that structure's gap is zero in r²SCAN+U+rVV10 (a full calculation may find another magnetic order, and a gap that differs by about 1 eV).", "Another structure of this formula, in space group C2/m, lies 52 meV per atom below the crystal.", "Occupations of the d shells' natural orbitals, out of 1 for each spin, with U = 2.3 eV on Co: Co, majority 0.99 × 3, 0.55 × 2 and minority 0.99 × 2, 0.45, 0.40, 0.14.", "The electrons with a U may settle in several states, and this is the lowest that a search found in this cell."]}, "run_times": {"relaxation_and_ground_state": ["r²SCAN+U+rVV10 single point, 35 runs: from 4 s (3 atoms, 288 k-points, light settings) to 12 s (12 atoms, 100 k-points, spin-polarised, light settings) on 4 vCPUs (AMD EPYC), summing to 4.7 min.", "r²SCAN+U+rVV10 single point, 3 runs (spin-polarised, light settings): from 6 s (12 atoms, 80 k-points) to 8 s (6 atoms, 432 k-points) on 16 vCPUs (AMD EPYC), summing to 21 s.", "r²SCAN+U+rVV10 search for the lowest filling of the orbitals, 4 runs (spin-polarised, light settings): from 8 s (6 atoms, 48 k-points) to 22 s (3 atoms, 81 k-points) on 4 vCPUs (AMD EPYC), summing to 59 s.", "r²SCAN+U+rVV10 relaxation, 4 runs (3 atoms, spin-polarised): from 7 s (196 k-points, 2 steps) to 19 s (288 k-points, 16 steps) on 4 vCPUs (AMD EPYC), summing to 51 s.", "r²SCAN+U+rVV10 relaxation, 4 runs (spin-polarised): from 9 s (6 atoms, 162 k-points, 9 steps) to 12 s (3 atoms, 1,536 k-points, 3 steps) on 16 vCPUs, summing to 42 s.", "r²SCAN+U+rVV10 single point with band energies, 3 runs (6 atoms, 768 k-points, spin-polarised): from 7 s (bands at 30 k-points) to 10 s (bands at 283 k-points) on 16 vCPUs (AMD EPYC), summing to 26 s.", "Together these used 50 vCPU-minutes."]}}